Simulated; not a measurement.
{"series": "Selective deposition: Ru(EtCp)₂ [bis(ethylcyclopentadienyl)ruthenium], after Si(nPr)(OMe)₃ [trimethoxy(propyl)silane], on two surfaces. The first is bare Ru(0001), and the second is each member in turn", "what_changes": "the second surface", "about": "These values are gathered from the members' own records, and the series may have further members that aren't given here. A pair of members is compared in the methods that have both. The methods disagree on it if two put it in opposite orders, each by more than any stated margin, and it's otherwise too close to tell if one is within that margin. Signs are counted likewise. A percentage is null where the mean size is within the margin. Agreement between methods doesn't show that they're right.", "quantities": [{"quantity": "the inhibitor's binding energy on the first clean surface less that on the second, in eV, which is negative where the first binds it more strongly", "methods_and_checks": ["Plane-wave PAW DFT, on periodic slabs. Learned potentials quenched any glass and proposed the poses and paths, and r²SCAN+rVV10 refined the lowest, so it gives the structures, bond lengths and charges. The other functionals' energies are single points on those structures, with hybrids only where the slab has a gap. A lower pose or path may exist, and only a few sorts of first reaction were searched. This method's transition states missed our check against measurements: r²SCAN+rVV10 put 18 of 19, mostly of small molecules on silicon and metals, lower against the gas than experiments do, and was off by 0.38 eV on average (76% of their mean size, or 3.7 decades in a rate at 250 °C), and rev-vdW-DF2 by 0.30 eV (59%). A second check judged r²SCAN+rVV10's mean errors by pass marks that we fixed beforehand. Its measurements are mostly of small molecules, and its desorptions mostly of weakly bound ones, near 200 K. The 55 free-energy barriers to desorption from metals were 22% off, mostly too high, which passes, but is no better than guessing one value for all (rev-vdW-DF2 was 30% off, mostly too low, and misses). Without Au and Ag r²SCAN+rVV10's error is 32%, which would miss. The 31 on bare oxides and graphite were 18% off, which passes (rev-vdW-DF2 was 29% off, and misses). The 20 prefactors of desorption were 1.5 decades off, mostly too high, which only just passes, but is no better than guessing one value for all. The 16 free-energy barriers to a first reaction on metals were 26% off, mostly too low, which misses (rev-vdW-DF2 was 26% off, mostly too low, and misses). The 14 free-energy barriers to a layer's decomposition on metals were 51% off, mostly too high, which misses, and is no better than guessing one value for all (rev-vdW-DF2 was 50% off, and misses). The worst was four times too high, in a perfect layer that left its fragments no free site, and 3 more layers gave no value. The 10 chances that a precursor reacts at a collision were 4.2 decades off, too high in 8, which misses, and is no better than guessing one value for all (rev-vdW-DF2 was 4.0 decades off, too high in 8, and misses). About half of those references are our estimates from the dose that saturates a face, whereas the calculation is for its best site. The 12 chances that H₂ or CH₄ reacts at a collision with a metal were 1.6 decades off, too high in 12, which passes (rev-vdW-DF2 was 1.0 decades off, too high in 10, and passes). The 43 full layers' densities were 27% off, which misses. On metals the outcome was right for 42 of 43 molecules that react on heating, and 18 of 27 that leave whole, which misses. Another 5 of its slowest cases hadn't ended. No rate was checked for a precursor of Mo, Ru or Hf, on a native oxide, or for any precursor on a layer. These are calculated steps on ideal slabs, and no forecast of whether or where a film grows, even where the methods agree. A rule that we built on such steps called 22 of 50 published cases of selective deposition rightly (44%), where always saying “no selectivity” gets 25."], "members": [{"member": "AlN(0001), with NH₂ on three in four of the top Al atoms and NH₃ on the rest", "r²SCAN+rVV10": -1.04, "rev-vdW-DF2": -0.71, "optB88-vdW": -0.58}, {"member": "amorphous HfO₂ with 6.7 OH per nm²", "r²SCAN+rVV10": -0.31, "rev-vdW-DF2": -0.23, "optB88-vdW": 0.0}, {"member": "amorphous SiO₂ with 4.1 OH per nm²", "r²SCAN+rVV10": -0.44, "rev-vdW-DF2": -0.07, "optB88-vdW": 0.13}, {"member": "amorphous Si₃N₄ with 4.3 NH₂ and 4.3 NH per nm²", "r²SCAN+rVV10": -0.94, "rev-vdW-DF2": -0.62, "optB88-vdW": -0.48}, {"member": "amorphous Ta₂O₅ with 4.7 OH per nm²", "r²SCAN+rVV10": -0.24, "rev-vdW-DF2": -0.1, "optB88-vdW": 0.14}, {"member": "amorphous TiO₂ with 4.1 OH per nm²", "r²SCAN+rVV10": -0.47, "rev-vdW-DF2": -0.26, "optB88-vdW": -0.09}, {"member": "hydroxylated monoclinic ZrO₂(-111), with 4.5 bridging OH per nm²", "note": "Its binding on ZrO₂ has these doubts. The face has rearranged under the bound molecule, in that 1 of its Zr–O bonds parted. The binding includes that, and no barrier to it was searched for.", "r²SCAN+rVV10": 0.38, "rev-vdW-DF2": 0.39, "optB88-vdW": 0.44}, {"member": "methylated amorphous SiO₂ (a model of SiOCH), with 2.8 Si–CH₃ and 1.4 OH per nm²", "r²SCAN+rVV10": -0.86, "rev-vdW-DF2": -0.5, "optB88-vdW": -0.31}, {"member": "β-Si₃N₄(0001) with 6.0 OH and 6.0 NH per nm²", "r²SCAN+rVV10": -0.8, "rev-vdW-DF2": -0.49, "optB88-vdW": -0.35}], "agreement": {"margin": 0.05, "all methods": {"on_each_member's_sign": {"agree": 6, "disagree": 2, "too_close_to_tell": 1}, "on_each_pair's_order": {"agree": 31, "disagree": 1, "too_close_to_tell": 4}}, "rev-vdW-DF2 against r²SCAN+rVV10": {"on_each_member's_sign": {"agree": 9, "disagree": 0}, "on_each_pair's_order": {"agree": 31, "disagree": 1, "too_close_to_tell": 4}, "mean_difference": 0.237, "mean_absolute_difference_as_percent_of_the_mean_size": 38.9, "mean_absolute_difference_in_changes_between_members_as_percent_of_their_mean_size": 30.0}, "optB88-vdW against r²SCAN+rVV10": {"on_each_member's_sign": {"agree": 6, "disagree": 2, "too_close_to_tell": 1}, "on_each_pair's_order": {"agree": 32, "disagree": 1, "too_close_to_tell": 3}, "mean_difference": 0.402, "mean_absolute_difference_as_percent_of_the_mean_size": 66.1, "mean_absolute_difference_in_changes_between_members_as_percent_of_their_mean_size": 32.5}}}]}